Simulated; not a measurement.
{"formula": "YAlTe3", "space_group": "Ama2", "property": "spin–orbit splittings at the band edges", "method": {"name": "r²SCAN with spin–orbit coupling", "program": "dft", "known_error": "In our tests on 11 semiconductors with no atom heavier than tellurium, r²SCAN's split-off energies were typically 5% under the measured ones (in Carrier and Wei, arXiv:cond-mat/0403409), while its gaps are usually too narrow, and its spin splittings have had only one test against measurement (Sakano et al., arXiv:1205.3005)."}, "notes": ["The bands, and so the gap, were made self-consistent with spin–orbit coupling, with no atom moved.", "Coordinates of k are in the reciprocal axes of the conventional cell.", "The remaining notes are on the crystal's structure and ground state.", "The gap in r²SCAN+rVV10 is typically 20 to 30% too narrow, by our tests.", "With spin–orbit coupling a gap in r²SCAN+rVV10 is usually too narrow, so it needn't be nearer the real one than the gap without."], "values": {"r²SCAN_gap_without_the_coupling_eV": 1.32, "r²SCAN_gap_with_the_coupling_eV": 1.15, "valence_top_at": "near k = (0, 0.04, 0)", "conduction_bottom_at": "zone-boundary point k = (0, 1, 0)", "valence_spin_splitting_meV": 2, "valence_spin_splitting_coefficient_α_eV_Å": 0.1, "conduction_spin_splitting_meV": 0, "conduction_spin_splitting_coefficient_α_eV_Å": 0.24}, "structure": {"cell": {"a": 4.271, "b": 23.837, "c": 7.096}, "sites": [["Y", "4b", 0.25, 0.1685, 0], ["Al", "4b", 0.25, 0.3772, 0.0767], ["Te", "4b", 0.25, 0.0705, 0.7181], ["Te", "4b", 0.25, 0.2771, 0.24], ["Te", "4b", 0.25, 0.393, 0.7169]], "relaxed_in": "r²SCAN+rVV10", "starting_structure": "a calculated one from the Alexandria database"}, "ground_state": {"method": "r²SCAN+rVV10", "program": "dft", "energy_above_hull_meV_per_atom": 38, "magnetic_order": "none"}, "notes_on_the_results": {"notes": ["Without the coupling, neither edge is a threefold level that lies clear of the other bands, so no split-off energy is given.", "Spins at the valence edge: the band's two branches lie 2.1 meV apart. The edge lies 0.011 Å⁻¹ from Γ, where time reversal makes them meet, and under 1 meV higher than the band there. Near Γ they part by 2αk, with a linear coefficient α of 0.10 eV Å across [0 0 1] and next to nothing along it. The spins turn the opposite way to k as k goes round the point, in Dresselhaus's pattern. Their component along any one axis makes up at most 55% of their squared length, with each direction of k weighted by its splitting squared. Rashba's pattern makes up 0% of the spins' squared length, with the same weights.", "Spins at the conduction edge: the band's two branches lie within 1 meV of each other. Near the zone-boundary point k = (0, 1, 0) they part by 2αk, with a linear coefficient α of 0.24 eV Å along [1 0 0] and next to nothing across it. The spins keep mostly to one axis, along [0 1 0]. Their component along it makes up 100% of their squared length, with each direction of k weighted by its splitting squared. Rashba's pattern makes up 48% of the spins' squared length, with the same weights."]}, "run_times": {"this_property": ["r²SCAN single point, 2 runs (10 atoms): 15 s (32 k-points) and 22 s (112 k-points) on 4 vCPUs (AMD EPYC).", "r²SCAN single point with band energies, 2 runs (10 atoms, 32 k-points): 17 s (bands at 8 k-points) and 24 s (bands at 39 k-points) on 4 vCPUs (AMD EPYC).", "r²SCAN+SOC single point with band energies (10 atoms, 32 k-points, with a search for the band edges over many further k-points): 50 s on 16 vCPUs (AMD EPYC).", "Together these used 19 vCPU-minutes."]}}